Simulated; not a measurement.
{"formula": "SrMgF4", "space_group": "Cmc2_1", "property": "Seebeck coefficient against doping and temperature", "of": {"carriers": "holes"}, "method": {"name": "Boltzmann equation at a constant relaxation time, on r²SCAN's bands with spin–orbit coupling", "program": "The DFT code and BoltzTraP2 26.3.1"}, "notes": ["BoltzTraP2 interpolated the bands from 138 k-points that symmetry leaves distinct, and misses further points near the edges by about 1 meV.", "Each mass is that of one parabolic band with as many holes and the same conductivity or Seebeck coefficient.", "The values without an axis are for grains of all orientations side by side.", "While one sign of carrier conducts, the coefficient depends on how the relaxation time changes with energy, and not on its length. The second set of values has scattering in proportion to the density of states, which in doped crystals missed measurements by more, nearly always falling short, and sometimes had the wrong sign.", "Doping only moves the Fermi level in the static crystal's bands, which is crude at 10²¹ per cm³. Phonon drag and polarons are left out, and whether the crystal can be so doped or so heated isn't calculated.", "The remaining notes are on the crystal's structure and ground state.", "The gap of a halide in r²SCAN is typically 25 to 35% too narrow, by our tests."], "caution": "Some of these results are doubtful; see the notes after them.", "values": {"net_doping_per_cm3": [1e+18, 1e+19, 1e+20, 1e+21], "seebeck_coefficient_microvolt_per_K": {"300 K": [800, 602, 404, 205], "600 K": [858, 660, 462, 264], "900 K": [898, 699, 501, 303]}, "seebeck_coefficient_with_scattering_by_density_of_states_microvolt_per_K": {"300 K": [776, 577, 378, 177], "600 K": [826, 628, 430, 230], "900 K": [866, 668, 470, 271]}, "seebeck_coefficient_by_axis_microvolt_per_K": {"a": {"300 K": [786, 587, 388, 187], "600 K": [841, 643, 444, 246], "900 K": [885, 687, 489, 291]}, "b": {"300 K": [858, 660, 462, 271], "600 K": [895, 696, 498, 297], "900 K": [909, 711, 512, 313]}, "c": {"300 K": [816, 618, 420, 223], "600 K": [877, 679, 481, 283], "900 K": [927, 729, 531, 334]}}, "conductivity_over_relaxation_time_1e18_per_ohm_m_s": {"300 K": [0.0037, 0.037, 0.37, 3.5], "600 K": [0.0026, 0.026, 0.25, 2.4], "900 K": [0.0018, 0.018, 0.18, 1.8]}, "conductivity_over_relaxation_time_by_axis_1e18_per_ohm_m_s": {"a": {"300 K": [0.0081, 0.081, 0.81, 7.6], "600 K": [0.0049, 0.049, 0.48, 4.6], "900 K": [0.0033, 0.033, 0.33, 3.1]}, "b": {"300 K": [0.0018, 0.018, 0.18, 1.8], "600 K": [0.0019, 0.019, 0.19, 1.9], "900 K": [0.0015, 0.015, 0.15, 1.5]}, "c": {"300 K": [0.0012, 0.012, 0.12, 1.1], "600 K": [0.00092, 0.0092, 0.091, 0.89], "900 K": [0.00074, 0.0074, 0.074, 0.72]}}, "fermi_level_below_the_valence_band_top_eV": {"300 K": [-0.19, -0.13, -0.07, 0.0], "600 K": [-0.43, -0.31, -0.19, -0.06], "900 K": [-0.69, -0.51, -0.33, -0.15]}, "conductivity_mass_in_electron_masses": {"300 K": [7.7, 7.7, 7.7, 8.0], "600 K": [11, 11, 11, 12], "900 K": [15, 15, 15, 16]}, "seebeck_mass_in_electron_masses": {"300 K": [11, 11, 11, 10], "600 K": [8.4, 8.4, 8.4, 8.2], "900 K": [7.6, 7.6, 7.6, 7.5]}, "highest_power_factor_over_relaxation_time_1e10_W_per_m_K2_s": {"300 K": 15, "600 K": 17, "900 K": 16}, "doping_at_that_power_factor_per_cm3": {"300 K": 1e+21, "600 K": 1e+21, "900 K": 1e+21}, "seebeck_coefficient_at_that_power_factor_microvolt_per_K": {"300 K": 205, "600 K": 264, "900 K": 303}, "gap_of_these_bands_eV": 7.75}, "structure": {"cell": {"a": 3.942, "b": 14.403, "c": 5.61}, "sites": [["Sr", "4a", 0, 0.1578, 0], ["Mg", "4a", 0, 0.4156, 0.0532], ["F", "4a", 0, 0.0844, 0.5743], ["F", "4a", 0, 0.2984, 0.2457], ["F", "4a", 0, 0.3384, 0.7684], ["F", "4a", 0, 0.4659, 0.3888]], "relaxed_in": "r²SCAN", "starting_structure": "a measured one from the Crystallography Open Database"}, "ground_state": {"method": "r²SCAN", "program": "dft", "energy_above_hull_meV_per_atom": 18, "magnetic_order": "none"}, "notes_on_the_results": {"notes": ["The holes are so heavy that they may hop rather than move in bands, which the calculation assumes.", "The bands have a gap of 7.75 eV, against a gap of 7.75 eV without spin–orbit coupling.", "Within 0.3 eV of their top, the valence bands have maxima at the zone-boundary point k = (0.5, 0.5, 0) (one valley), at the zone-boundary point k = (0.5, 0.5, 0.5) (one valley, 0.04 eV lower), at Γ (one valley, 0.04 eV lower), at a point near k = (0.39, 0.01, 0.04) (2 valleys, with one spin, 0.16 eV lower) and further off at other points. Here k is in the reciprocal axes of the conventional cell. Valleys with a barrier of under 15 meV between them count as one. Where the coupling parts the spins, a valley that is named for a point may lie beside it.", "The highest power factor is sought among the dopings of 10¹⁷ to 10²¹ per cm³ that give the coefficient the carriers' own sign, and leave the Fermi level within 0.5 eV of the gap. At 300, 600 and 900 K it is still rising at one of those limits."], "on_the_method": {"known_error": "In our only tests with gaps over 1 eV in r²SCAN, on three oxides and TiCoSb, whose gaps reach 2.2 eV, it fell short of all 14 measured coefficients, typically by a third."}}, "run_times": {"this_property": ["r²SCAN+SOC single point with band energies, 3 runs (12 atoms, 60 k-points): from 14 s (bands at 29 k-points) to 34 s (bands at 98 k-points) on 16 vCPUs (AMD EPYC), summing to 67 s.", "BoltzTraP2, band interpolation and Boltzmann transport (12 atoms, 32 bands, 138 irreducible k-points): 15 s on 4 vCPUs (AMD EPYC).", "BoltzTraP2, band interpolation and search for valleys (12 atoms, 32 bands, 138 irreducible k-points): 7 s on 4 vCPUs (AMD EPYC).", "Together these used 19 vCPU-minutes."]}}